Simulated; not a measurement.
{"film": "amorphous In₂O₃", "defect": "an added O₂ molecule", "series": "O₂ molecules in amorphous In₂O₃, from site to site", "method": "Plane-wave PAW DFT in our DFT code, at the one k-point (¼, ¼, ¼) and at the film's own fixed lattice. r²SCAN found the structures, with the middle of a smooth cutoff at 330 eV in the searches and then at 540 eV. HSE06, DD-PBE0 and HISS are single points at those structures, at 510 eV. DD-PBE0 has 1/ε∞ = 0.243 of exact exchange, by the film's calculated ε∞, and HISS is a double range-separated hybrid. An even number of electrons was relaxed without spin, and then tested for a lower magnetic state in r²SCAN, but not in the hybrids. \"HSE06, relaxed\" is no single point, but has each structure converged again in HSE06. At each charge DFT relaxed starting structures about the site. Where a first round of those gave a form of the wanted sort, with an even number of electrons, a learned potential proposed more. The lowest form of that sort was taken, which needn't be the lowest in the cell. Where hops were searched, it then settled, step by step, into any lower minimum that it reaches with its charge kept, either over less than 0.2 eV or, if that minimum is no hop away, by a way no higher than its lowest hop. The film wasn't annealed about it. The two added O stay bonded: as a molecule at 0, a superoxide at −1 and a peroxide at −2. Unlike other even forms, the molecule was relaxed with spin, as a triplet, and has to keep at least 1.4 of its spin of 2 on its own atoms. Two separate added O may lie lower, and so may the charge −4, as two oxide ions. The first starts lay within about 3.5 Å of the chosen O, and were followed wherever they relaxed to. No dispersion correction was added, which would lower a molecule's energy in the film. Its turning and rattling are treated as harmonic vibrations, which is crude in a wide void. A formation energy has the Fermi level at the same method's conduction edge, counts O from ½O₂ at rest, and has Kumagai and Oba's correction for a charge's images. A level (q/q′) is the Fermi level at which those charges' lowest forms tie. Unless they say otherwise, levels are counted from the same method's conduction edge in the perfect cell, with its atoms at rest, so a positive one is in the band. The valence edge is that cell's highest filled level, and a level under it means that the holes would rather be in the band. Two charges' forms may lie at different places, and what is calculated from both then includes the energy of that move. The edges are from a 2×2×2 mesh through Γ. Electrons that spread over more than a quarter of the atoms are the band's, and give no value. Atoms' charges and spins, lengths and harmonic wavenumbers are r²SCAN's, the last with all but the defect's own atoms held. A free energy adds the ideal gases, those atoms' modes and an O₂'s spin states, less the chosen O's three modes for each O of the film that those atoms include or replace, and no other change in the film's vibrations or edges. To see whether the glass itself had relaxed, each of r²SCAN's forms was undone and relaxed, which can miss a gain. A form one hop away wasn't, and may include one. It's the end of a hop that was recorded, and others may end lower. In, Ga and Zn count as bonded to O, F or N within 2.65, 2.35 and 2.5 Å, and to Cl within 0.35 more. Two anions are bonded within 2.1 Å, or 2.3 with Cl. A metal's count of O leaves out an added O₂. Its bond to O is broken or made if it passes that length by 0.15 Å on both sides. Coordinates are in Å from the middle of the defect's anions, or from the O that has most of a lone hole, as are a form's distances to the chosen site and to other forms. The film's change leaves out any atom that is added or taken out, with its bonds.", "film's_making": "The film is modelled by 7 cubic, periodic and stoichiometric cells of 180 atoms, with no surface and no hydrogen of their own. A learned potential cooled each from a melt, at 30 K/ps from 1,900 to 700 K, at no pressure. Most compositions were cooled more slowly, but those like this one then tend to crystallise. 5 more of this film's cells were dropped for beginning to crystallise. r²SCAN relaxed the cells to zero pressure, though a cube keeps a shear stress of about 1 GPa, and aged them: it put a vacancy (neutral, and +2) or a proton at each O, or a hydride beside each metal atom, relaxed, undid that and relaxed again, and kept any form that was over 0.04 eV lower with no O–O or metal–metal bond. A wider search can still find lower ones. A sputtered or ALD film isn't made so, and its structure may differ.", "known_errors": "At 30 sites of ten such defects in three compositions, r²SCAN's search was repeated with up to twice the starts and other random shakes. Of their 55 forms, 51 kept their energy within 0.05 eV. The other four differed by 0.3 to 0.5 eV (20 to 35% of r²SCAN's mean gap), two each way, so a search can miss a lower form. In cells four times as large, relaxed again in r²SCAN at the lower cutoff and with no new search, 55 formation energies moved by 0.13 eV, and 39 levels by 0.12 (root mean squares; both about 9% of that gap). Those of charged added O, of two holes and of two trapped electrons moved by up to 0.5. At the same structures, 16 r²SCAN levels differed in VASP by 0.04 eV, and 47 formation energies by 0.08 (root mean squares; 3 and 6% of that gap). From each method's conduction edge, 27 two-electron levels of added O, and of N, F or Cl in an O's place, lay on average 0.60 eV higher in r²SCAN than in the RPA with G₀W₀'s edge, and 0.42 higher in HSE06 (20 and 14% of G₀W₀'s gap). DD-PBE0's and HISS's differed from the RPA's by 2 and 4% of it (root mean squares).", "lab_check": "No energy or level of this defect in an amorphous film was compared with a measurement, so those and their trends with composition are unchecked. We found no sound measured energy of a peroxide of In, Ga or Zn. In crystals, the enthalpies of making Li₂O₂, SrO₂ and BaO₂ from their metals' oxides and O₂ were compared with measured ones, at 298 K and with r²SCAN's harmonic modes. HSE06's were too high by 0.29 eV for each added O (a root mean square; 49% of their size), which misses our bar of 0.2 eV, DD-PBE0's by 49%, HISS's by 41% and r²SCAN's by 27%. HSE06's changes between metals were off by 17% of the measured changes, within our bar of 50%. HSE06's gap of amorphous InGaZnO₄ is 21% under measured ones, and DD-PBE0's and HISS's are 8 to 9% over.", "cell": {"atoms": "In72 O108", "side_Å": 13.45, "film's_density_g/cm³": 6.77}, "site": "cell 6, site 127, an O that was chosen beside its cell's widest void", "cell's_gap_eV": {"r²SCAN": 0.92, "HSE06": 1.88, "DD-PBE0": 2.5, "HISS": 2.83, "HSE06, relaxed": 1.95}, "calculated_static_permittivity_in_the_correction": 15.9, "charges": [{"charge": "0", "starting_structures": "28", "it_is": "a triplet O₂ molecule", "bonds": ["O–O at 1.208 Å"], "its_anions": [{"atom": "O", "its_metals_(and_how_many_O_each_has)": "none", "Bader_charge_e": 0.01, "spin": 0.99}, {"atom": "O", "its_metals_(and_how_many_O_each_has)": "none", "Bader_charge_e": -0.14, "spin": 0.81}], "from_the_chosen_site_Å": 2.46, "film's_change": {"furthest_move": "O by 0.29 Å"}, "atoms_within_3.5_Å_xyz": "O -0.48 0.02 0.37; O 0.48 -0.02 -0.36; O -1.60 1.29 -1.50; O -1.54 -1.61 -1.43; O 0.69 -0.29 2.59; O 0.66 2.56 1.15; In 0.13 1.38 -2.63; O 3.01 0.14 0.34; In 2.37 2.05 0.10; O 2.08 -2.25 -1.29; In 0.13 -2.53 -2.22; In -1.19 -1.02 3.00; O -2.77 -1.27 1.55", "its_own_atoms'_wavenumbers_cm⁻¹": [1543, 252, 230, 154, 138, 80], "formation_energy_eV": {"r²SCAN": 0.6, "HSE06": 0.97, "DD-PBE0": 0.97, "HISS": 0.84, "HSE06, relaxed": 0.95}, "to_add_for_a_free_energy_eV": {"against": "0.2 bar of O₂", "100 °C": 0.64, "250 °C": 0.87}}, {"charge": "−1", "starting_structures": "14, of which 5 shared their charge with a band, or had another spin on the molecule", "it_is": "a superoxide ion", "bonds": ["O–O at 1.332 Å"], "its_anions": [{"atom": "O", "its_metals_(and_how_many_O_each_has)": "In at 2.30 Å (6 O), In at 2.30 Å (5 O)", "Bader_charge_e": -0.5, "spin": 0.35}, {"atom": "O", "its_metals_(and_how_many_O_each_has)": "In at 2.43 Å (5 O), In at 2.49 Å (6 O)", "Bader_charge_e": -0.36, "spin": 0.49}], "from_the_chosen_site_Å": 2.9, "film's_change": {"furthest_move": "In by 0.55 Å", "move_over_0.5_Å": "1 In and 2 O", "bonds_broken": "2 In–O", "bonds_made": "1 In–O"}, "atoms_within_3.5_Å_xyz": "O -0.64 0.01 0.20; O 0.64 -0.01 -0.20; In 0.38 1.49 -2.09; O -0.34 -2.46 -0.87; O 0.64 -1.30 2.21; In -1.56 2.11 0.41; In -1.11 -0.35 2.43; In 1.32 -2.30 0.49; O 0.32 2.76 -0.37; O -1.86 1.19 -1.78; O -0.38 1.65 2.30; In -1.44 -1.18 -2.27; O 0.34 -0.42 -2.93; In 1.57 2.13 1.68; O 2.99 0.76 0.93; O -2.85 0.68 1.38; O 2.76 -1.49 -0.85", "its_own_atoms'_wavenumbers_cm⁻¹": [1129, 428, 329, 293, 260, 194], "highest_filled_Kohn–Sham_level,_where_it's_over_the_valence_edge_and_lies_at_the_defect,_from_the_conduction_edge_eV": {"r²SCAN": -0.41, "HSE06": -1.53, "DD-PBE0": -2.16, "HISS": -2.62, "HSE06, relaxed": -1.4}, "formation_energy_eV": {"r²SCAN": 1.12, "HSE06": 1.41, "DD-PBE0": 1.12, "HISS": 0.76, "HSE06, relaxed": 1.35}, "of_which_the_images'_correction_in_r²SCAN_eV": 0.04, "to_add_for_a_free_energy_eV": {"against": "0.2 bar of O₂", "100 °C": 0.73}}, {"charge": "−2", "starting_structures": "49", "it_is": "a peroxide ion", "bonds": ["O–O at 1.468 Å"], "its_anions": [{"atom": "O", "its_metals_(and_how_many_O_each_has)": "In at 2.11 Å (5 O), In at 2.18 Å (5 O), In at 2.29 Å (5 O)", "Bader_charge_e": -0.77}, {"atom": "O", "its_metals_(and_how_many_O_each_has)": "In at 2.18 Å (4 O)", "Bader_charge_e": -0.65}], "from_the_chosen_site_Å": 3.22, "film's_change": {"furthest_move": "O by 1.30 Å", "move_over_0.5_Å": "6 O", "bonds_broken": "6 In–O", "bonds_made": "5 In–O"}, "atoms_within_3.5_Å_xyz": "O -0.11 0.39 0.61; O 0.11 -0.39 -0.61; In -1.77 1.55 0.03; In 0.42 0.91 -2.34; In 1.52 1.33 1.71; In -1.13 -0.81 2.27; O -0.25 2.52 -1.17; O 0.48 -1.97 1.96; O -2.44 0.44 -1.76; O -2.82 0.04 1.20; O 2.96 0.08 0.85; In 1.21 -2.93 0.31; O 0.06 0.78 3.10; O -0.41 -3.06 -1.08; In -1.56 -1.68 -2.36; O 0.18 -0.99 -3.21", "its_own_atoms'_wavenumbers_cm⁻¹": [888, 520, 420, 365, 279, 232], "highest_filled_Kohn–Sham_level,_where_it's_over_the_valence_edge_and_lies_at_the_defect,_from_the_conduction_edge_eV": {"r²SCAN": -0.28, "HSE06": -1.28, "DD-PBE0": -1.91, "HISS": -2.27, "HSE06, relaxed": -1.25}, "formation_energy_eV": {"r²SCAN": 1.11, "HSE06": 1.34, "DD-PBE0": 0.77, "HISS": 0.35, "HSE06, relaxed": 1.25}, "of_which_the_images'_correction_in_r²SCAN_eV": 0.27, "to_add_for_a_free_energy_eV": {"against": "0.2 bar of O₂"}}], "between_the_charges'_forms_in_r²SCAN_Å": {"0 and −1": 5.2, "0 and −2": 5.5, "−1 and −2": 0.7}, "levels_from_the_conduction_edge_eV": {"(0/−2)": {"r²SCAN": 0.25, "HSE06": 0.18, "DD-PBE0": -0.1, "HISS": -0.24, "HSE06, relaxed": 0.15}, "(0/−1)": {"r²SCAN": 0.52, "HSE06": 0.44, "DD-PBE0": 0.15, "HISS": -0.08, "HSE06, relaxed": 0.4}, "(−1/−2)": {"r²SCAN": -0.01, "HSE06": -0.07, "DD-PBE0": -0.35, "HISS": -0.41, "HSE06, relaxed": -0.1}}, "correlation_energy_U,_the_second_electron's_level_less_the_first's_eV": {"r²SCAN": -0.53, "HSE06": -0.51, "DD-PBE0": -0.5, "HISS": -0.33, "HSE06, relaxed": -0.5}, "stablest_of_these_charges_at_the_conduction_edge,_before_any_hop": {"r²SCAN": "0", "HSE06": "0", "DD-PBE0": "−2", "HISS": "−2", "HSE06, relaxed": "0"}, "those_methods_agree_on_it": false, "notes": ["At charge −2, in r²SCAN, the highest filled level lies over the conduction edge or within 0.3 eV of it, so in a larger cell the band may take its electrons.", "At charge −2, the film doesn't go back once the defect is undone, but in r²SCAN stays 0.06 eV over where it began."], "note_on_the_runs": "A run of rough relaxations has up to four, with the time of all and the steps of the longest.", "run_times": ["rough r²SCAN relaxations of a search, in our DFT code, 8 runs (180 to 182 atoms): 38 to 2,718 s each on 8 vCPUs (AMD EPYC, Intel Xeon).", "rough r²SCAN relaxations of a search, in our DFT code, 32 runs (180 to 182 atoms): 139 to 2,629 s each on 4 vCPUs (AMD EPYC, Intel Xeon).", "relaxations with a learned potential, and not DFT, 2 runs (182 atoms): 4 s each on one shared H100.", "r²SCAN relaxation and single point, in our DFT code (182 atoms): 1,211 s on 16 vCPUs (Intel Xeon).", "single points in HSE06, DD-PBE0, HISS, with the search for lower states, in our DFT code, 3 runs (182 atoms): 55 to 258 s each on one H100.", "HSE06 relaxation and single point, in our DFT code, 3 runs (182 atoms): 24 to 91 s each on one H100.", "r²SCAN force constants by finite differences, in our DFT code, 4 runs (180 to 182 atoms): 428 to 2,819 s each on 8 vCPUs (AMD EPYC, Intel Xeon).", "r²SCAN relaxation and single point, in our DFT code, 3 runs (180 to 182 atoms): 524 to 971 s each on 8 vCPUs (Intel Xeon).", "the molecule O₂ in each method, in our DFT code (2 atoms): 53 s on one H200.", "r²SCAN relaxation and single point, in our DFT code (180 atoms): 14 s on one H200.", "single points in HSE06, DD-PBE0, HISS, with the search for lower states, in our DFT code (180 atoms): 45 s on one H200.", "HSE06 relaxation and single point, in our DFT code (180 atoms): 21 s on one H200.", "single points in r²SCAN, HSE06, DD-PBE0, HISS, with the search for lower states, in our DFT code (180 atoms): 143 s on one H200.", "single points in HSE06, with the search for lower states, in our DFT code (180 atoms): 47 s on one H200."]}